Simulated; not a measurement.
{"formula": "Mg3SbN", "space_group": "Pm-3m", "property": "band gap", "method": {"name": "HSE06, without phonons or spin–orbit coupling, but for the values that name the coupling", "program": "dft", "known_error": "In our tests on 150 semiconductors to which it gave 1 to 4 eV, HSE06 missed the measured gap by 0.3 eV on average, and was up to about 1 eV too narrow in ionic ones."}, "notes": ["The change that spin–orbit coupling makes to the gap is from HSE06 made self-consistent with it.", "In our tests on 16 gaps under 4 eV, HSE06 with the coupling was 0.2 eV narrower than measured on average, and it can be 1 eV narrower in an ionic crystal."], "values": {"band_gap_eV": 1.41, "gap_type": "indirect", "valence_top_at": "Γ", "conduction_bottom_at": "M", "least_direct_gap_eV": 1.56, "least_direct_gap_at": "Γ", "band_gap_with_spin_orbit_eV": 1.25, "least_direct_gap_with_spin_orbit_eV": 1.4}, "measured": ["Measured on Mg3SbN (Pm-3m): smallest direct gap 1.3 eV (film, 295 K, optical absorption onset)."], "structure": {"cell": {"a": 4.344}, "sites": [["Mg", "3c", 0, 0.5, 0.5], ["Sb", "1a", 0, 0, 0], ["N", "1b", 0.5, 0.5, 0.5]], "relaxed_in": "r²SCAN", "starting_structure": "a calculated one from the Materials Project"}, "ground_state": {"method": "r²SCAN", "program": "dft", "energy_above_hull_meV_per_atom": 0, "band_gap_eV": 1.22, "band_gap_with_spin_orbit_eV": 1.08, "magnetic_order": "none"}, "run_times": {"this_property": ["HSE06 single point with band energies, 2 runs (5 atoms): 7 s (54 k-points, bands at 1 k-point) and 14 s (256 k-points, bands at 3 k-points) on 16 vCPUs (AMD EPYC).", "HSE06+SOC single point with band energies (5 atoms, 54 k-points, bands at 1 k-point): 27 s on 16 vCPUs (AMD EPYC).", "Together these used 13 vCPU-minutes."]}}